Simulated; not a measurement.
{"formula": "Yb3H8", "space_group": "P-31m", "property": "a calculation that gave no result", "of": {"calculation": "the analysis of the shells"}, "method": {"name": "the analysis of the shells, for the crystal as relaxed in r²SCAN", "program": "dft"}, "notes": ["The remaining notes are on the crystal's structure and ground state.", "The measured crystal that matches it was made under high pressure, and may be only metastable at normal pressure.", "r²SCAN binds trivalent Yb too weakly, by about 0.6 eV for each Yb atom beyond its usual error, and divalent YbCl₂ by 0.4, in our tests against measurement. It also puts Yb's filled 4f levels too high, which narrows the gap of a compound of divalent Yb or closes it.", "r²SCAN can give a metal moments that are too large, or that the real one lacks, and can choose the wrong order."], "caution": "The crystal's structure or ground state is in some doubt; see the notes after the results.", "structure": {"cell": {"a": 6.291, "c": 9.006}, "sites": [["Yb", "1a", 0, 0, 0], ["Yb", "2c", "1/3", "2/3", 0], ["Yb", "6k", 0.3178, 0, 0.3233], ["H", "2e", 0, 0, 0.3756], ["H", "4h", "1/3", "2/3", 0.2552], ["H", "6k", 0.2521, 0, 0.8169], ["H", "6k", 0.3488, 0, 0.5742], ["H", "6k", 0.3506, 0, 0.0794]], "relaxed_in": "r²SCAN", "starting_structure": "a measured one, of the deuterated compound, from the Crystallography Open Database"}, "ground_state": {"method": "r²SCAN", "program": "dft", "energy_above_hull_meV_per_atom": 22, "magnetic_order": "ferrimagnetic", "kind_of_order_is_decided_in_this_method": false}, "notes_on_the_results": {"notes": ["The DFT code has no result, since this run didn't finish.", "The remaining notes are on the crystal's structure and ground state.", "The magnetic order is undecided, since the lowest states are too close to rank with confidence.", "In its magnetic order, a distortion shifts atoms by up to 0.01 Å, which is averaged out in the structure that is given."]}, "run_times": {"this_calculation": ["r²SCAN single point with density of states, with its SCF unconverged, 3 runs (33 atoms, 1,152-point k-mesh for the density of states, spin-polarised): from 16 min (196 k-points) to 2.9 h (600 k-points) on 16 vCPUs (AMD EPYC), summing to 4.6 h.", "r²SCAN single point with density of states (33 atoms, 196 k-points, 1,152-point k-mesh for the density of states, spin-polarised): 38 min on 32 vCPUs (Intel Xeon).", "r²SCAN single point with density of states, out of memory (33 atoms, 600 k-points, 1,152-point k-mesh for the density of states, spin-polarised): 7 s on 32 vCPUs (AMD EPYC).", "Together these used 94 vCPU-hours."]}}